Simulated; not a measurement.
{"formula": "AlP", "space_group": "F-43m", "property": "a dopant's or impurity's charge states, levels and formation energy", "of": {"defect": "Na on Al's site"}, "series": ["Guests on Al's site in AlP (F-43m)", "Na on Al's site in different crystals"], "results": {"r²SCAN": {"method": {"name": "r²SCAN supercell at one k-point, searched from several starting structures in PBEsol, with more supplied afterwards, corrected for its size, and set against HSE06's band edges, with the energies of the states that are stable or nearly so from a larger supercell of 128 atoms", "program": "VASP 6.6.1 for the supercells and the alignment of the band edges, and our DFT code for the host's permittivities, gap in HSE06 and competing phases, with our own scripts for the search, the relaxations and the size correction", "known_error": "As it's run here, against 16 measured levels of s and p elements on a site (12 in Si or Ge), this method was 0.09 eV off on average, or 7% of the gap (34% at worst), where guessing mid-gap is 31% off. That passed our mark. It gave no value for 2 more. The tests of the method as it's run here weren't blind: the calculation, and our rules for which values count, were refined after results on those cases had been seen, though nothing was fitted to them. Localised holes have come out as much as 0.8 eV too deep, which for Zn in Ga₂O₃ was 108% of the measured depth. Formation energies were checked only for 8 interstitial 3d metals in Si, and were 0.43 eV (16%) from measured ones on average, and mostly too low.", "formation_energies": "They are VASP's, all raised by 0.02 eV, which is our DFT code's difference from it on single points at a charge of −2, each with its own elements. That is because VASP's PAW files here are lighter."}, "values": {"host_band_gap_in_HSE06_eV": 2.28, "stable_charges": [1, 0, -1, -2], "transition_levels": [{"charges": "+1/0", "above_valence_band_eV": null, "below_conduction_band_eV": null}, {"charges": "0/-1", "above_valence_band_eV": null, "below_conduction_band_eV": null}, {"charges": "-1/-2", "rests_on": "the carrier's orbital in the distorted cell without it, which avoids self-interaction", "above_valence_band_eV": 1.46, "below_conduction_band_eV": 0.82, "kind": "hole localised at the defect"}], "formation_energy_with_fermi_level_at_valence_band_top_eV": {"+2": 3.31, "+1": null, "0": null, "-1": 4.07, "-2": 5.53}, "formation_energy_with_fermi_level_in_mid_gap_eV": 2.93, "growth_for_these_energies": {"favours_the_defect": "most", "chemical_potentials_from_elements_at_0_K_eV": {"Na": -0.71, "Al": -1.18}, "in_equilibrium_with": ["solid NaP from the Materials Project"]}, "unpaired_electrons": {"+1": null, "0": 2, "-1": 1, "-2": 0}, "capture_of_a_carrier": {"charge_before": -1, "captures": "electron", "zero_phonon_line_eV": 0.82, "relaxation_energy_eV": 0.28, "mean_phonon_energy_meV": 40, "huang_rhys_factor": 7.0, "classical_barrier_to_nonradiative_capture_eV": 0.26, "emission_peak_if_radiative_eV": 0.54, "emission_width_at_300_K_eV": 0.31}, "further_charges_may_be_stable": true}, "bader_charges": {"method": "Bader's partition of r²SCAN's density in our DFT code, on VASP's structures and spins, in units of e. They are usually much smaller than formal charges.", "by_the_cell's_charge": {"+1": {"guest": 0.81, "atom_that_it_replaces": 2.21, "nearest_neighbours": [{"element": "P", "count": 4, "mean_charge": -1.81, "in_the_perfect_crystal": -2.21}]}, "0": {"guest": 0.79, "atom_that_it_replaces": 2.21, "nearest_neighbours": [{"element": "P", "count": 4, "mean_charge": -1.94, "in_the_perfect_crystal": -2.21}]}, "−2": {"guest": 0.78, "atom_that_it_replaces": 2.21, "nearest_neighbours": [{"element": "P", "count": 4, "mean_charge": -2.2, "in_the_perfect_crystal": -2.21}]}}}, "second_code": {"method": "Our DFT code repeated the stable states in r²SCAN as single points on VASP's structures and spins, with its own PAW files and its own energies of the elements. It then searched each for a lower electronic state, with the spin free and the atoms held. The structures, the band edges, any change in a larger supercell and any hydrogen-like estimate are taken from the first calculation, so those aren't checked. For a localised carrier only the closed shell at its structure was repeated, since its energy is taken from that.", "levels_above_valence_band": {"(−1/−2)": {"VASP_eV": 1.46, "dft_eV": 1.45, "difference_as_percent_of_the_gap": -0.7}}, "formation_energy_from_the_elements_in_mid_gap": {"VASP_eV": 3.38, "dft_eV": 3.41, "difference_as_percent": 0.6}, "search_by_charge": {"+1": "It found no state more than 0.05 eV lower.", "0": "It found no state more than 0.05 eV lower.", "−2": "It found no state more than 0.05 eV lower."}}}, "HSE06": {"method": {"name": "HSE06 supercell at one k-point, with the atoms relaxed from where r²SCAN left them after a search in PBEsol, and from its own state with a further hole, and from the structures that were supplied afterwards, and corrected for its size, with r²SCAN's changes of energy in a larger supercell of 128 atoms", "program": "Our DFT code, after the semilocal runs in VASP 6.6.1, with our own scripts for the search, the relaxations and the size correction", "known_error": "As it's run here, against 18 measured levels of s and p elements on a site (13 in Si or Ge), this method was 0.08 eV off on average, or 9% of the gap (36% at worst), and mostly too high, where guessing mid-gap is 32% off. That passed our mark. The tests of the method as it's run here weren't blind: the calculation, and our rules for which values count, were refined after results on those cases had been seen, though nothing was fitted to them. It usually binds a localised hole less deeply than the study in r²SCAN does."}, "values": {"host_band_gap_eV": 2.28, "stable_charges": [1, 0, -1, -2], "transition_levels": [{"charges": "+1/0", "above_valence_band_eV": 0.35, "below_conduction_band_eV": 1.93}, {"charges": "0/-1", "above_valence_band_eV": 0.92, "below_conduction_band_eV": 1.37}, {"charges": "-1/-2", "above_valence_band_eV": 1.17, "below_conduction_band_eV": 1.12}], "capture_of_a_carrier": {"charge_before": -1, "captures": "electron", "zero_phonon_line_eV": 1.12, "relaxation_energy_eV": 0.3, "mean_phonon_energy_meV": 40, "huang_rhys_factor": 7.5, "classical_barrier_to_nonradiative_capture_eV": 0.57, "emission_peak_if_radiative_eV": 0.82, "emission_width_at_300_K_eV": 0.32}, "further_charges_may_be_stable": true}}, "DD-RSH-CAM": {"method": {"name": "DD-RSH-CAM supercell at one k-point, with the atoms relaxed from where r²SCAN left them after a search in PBEsol, and from its own state with a further hole, and from the structures that were supplied afterwards, and corrected for its size, with r²SCAN's changes of energy in a larger supercell of 128 atoms", "program": "Our DFT code, after the semilocal runs in VASP 6.6.1, with our own scripts for the search, the relaxations and the size correction", "known_error": "As it's run here, against 16 measured levels of s and p elements on a site (13 in Si or Ge), this method was 0.10 eV off on average, or 10% of the gap (42% at worst), and mostly too high, where guessing mid-gap is 31% off. That passed our mark. It gave no value for 2 more. The tests of the method as it's run here weren't blind: the calculation, and our rules for which values count, were refined after results on those cases had been seen, though nothing was fitted to them. Localised holes have come out over 1 eV too deep, which for Li in MgO is over 150% of the measured depth."}, "values": {"host_band_gap_eV": 2.49, "stable_charges": [1, 0, -1, -2], "transition_levels": [{"charges": "+1/0", "above_valence_band_eV": 0.48, "below_conduction_band_eV": 2.01}, {"charges": "0/-1", "above_valence_band_eV": 1.06, "below_conduction_band_eV": 1.43}, {"charges": "-1/-2", "above_valence_band_eV": 1.31, "below_conduction_band_eV": 1.18}], "capture_of_a_carrier": {"charge_before": -1, "captures": "electron", "zero_phonon_line_eV": 1.18, "relaxation_energy_eV": 0.3, "mean_phonon_energy_meV": 40, "huang_rhys_factor": 7.5, "classical_barrier_to_nonradiative_capture_eV": 0.66, "emission_peak_if_radiative_eV": 0.88, "emission_width_at_300_K_eV": 0.32}, "further_charges_may_be_stable": true}}}, "agreement": "The functionals r²SCAN, HSE06 and DD-RSH-CAM agree that this defect can turn positive (a donor level) or negative (an acceptor level), and that it is stable at a charge of +1, 0, −1 and −2. A level counts here however deep it is, and needn't dope the crystal. Further charges may be stable in each. Of the levels that can be compared, (−1/−2) differs most: r²SCAN, HSE06 and DD-RSH-CAM put it 64%, 51% and 53% of the way up their gaps, and differ by 13% of the gap. Levels that aren't settled in r²SCAN are left out of this comparison, and may differ more. These results aren't independent: they share the structures that were supplied, the hybrids otherwise start from r²SCAN's structures and spins, from each other's, or from their own with a further hole, and try no other charge, and r²SCAN takes HSE06's band edges.", "formation_energy_from_the_elements_in_mid_gap": {"about": "The guest comes from its element at 0 K, and any atom that it replaces returns to its own, so no compound limits their chemical potentials. The Fermi level is in the middle of HSE06's gap, and each method has its own lowest charge there. The elements have r²SCAN's structures and magnetic orders in each method, but for weak moments and moves worth under 0.05 eV, and any change that r²SCAN found in a larger supercell is added in each, unless the notes on HSE06 say otherwise. Unless it's noted otherwise, the r²SCAN and rev-vdW-DF2 values are VASP's, shifted by our DFT code's difference from it on single points in r²SCAN. The HSE06 value comes from the same code and supercells as its levels, with no dispersion forces. The rev-vdW-DF2 value comes from single points in VASP on r²SCAN's structures and spins, at each charge within 0.5 eV of the lowest in r²SCAN. HSE06's and rev-vdW-DF2's formation energies haven't been checked against measurements.", "r²SCAN": {"program": "VASP, shifted towards our DFT code", "charge": -1, "energy_eV": 3.41}, "HSE06": {"program": "our DFT code", "charge": -1, "energy_eV": 3.81, "by_charge_with_fermi_level_at_valence_band_top_eV": {"+1": 3.68, "0": 4.04, "−1": 4.96, "−2": 6.12}}, "rev-vdW-DF2": {"no_value": "In r²SCAN the state in mid-gap has a localised carrier that this functional isn't expected to hold, so it wasn't run."}, "agreement": {"on_the_sign": "they agree", "spread_eV": 0.4, "spread_as_percent_of_the_mean_size": 11}}, "explaining_quantities": {"about": "These are for the first supercell, and the charges that came out stable, except those whose energy is only an estimate. Each functional relaxes from the last one's structure, and stops once it's predicted to gain under 8 meV more (16 in r²SCAN, after its first step), so distances may be a few hundredths of an Å off its own minimum, or still the last one's. One k-point can split bonds that should be equal, by as much as 6% for a soft centre in a narrow gap, and so a splitting of that size doesn't show a real distortion. A guest's move off its site may be false too. Orbitals are Kohn–Sham ones at the supercell's one k-point, which misses the band edges, and count from that functional's own valence-band top with no correction for the cell's charge, so they aren't transition levels. The nearest atoms needn't all be bonded.", "host_band_edges_on_r²SCAN's_structure_with_the_mean_potentials_aligned": {"r²SCAN": {"valence_band_top_eV": 0.0, "conduction_band_bottom_eV": 1.93}, "HSE06": {"valence_band_top_eV": -0.3, "conduction_band_bottom_eV": 1.98}}, "host_static_permittivity_in_r²SCAN_principal_values": [9.5, 9.5, 9.5], "r²SCAN": {"moments_and_shares": "within VASP's atomic spheres", "nearest_atoms_of_the_replaced_atom_Å": {"P": [2.37, 2.37, 2.37, 2.37]}, "by_charge": {"+1": {"is_settled": false, "nearest_atoms_Å": {"P": [2.68, 2.69, 2.7, 2.71]}, "guest_off_its_site_Å": 0.16, "largest_move_of_a_host_atom_Å": 0.45, "the_cell's_moment_μB": 3, "moment_on_the_guest_μB": 0.04, "highest_filled_orbital": {"eV": 0.0, "percent_on_the_guest": 1}, "lowest_empty_orbital": {"eV": 0.41, "percent_on_the_guest": 5}}, "0": {"is_settled": false, "no_atom_moved_in_this_functional": true, "nearest_atoms_Å": {"P": [2.63, 2.63, 2.63, 2.64]}, "guest_off_its_site_Å": 0.31, "largest_move_of_a_host_atom_Å": 0.43, "the_cell's_moment_μB": 2, "moment_on_the_guest_μB": 0.02, "highest_filled_orbital": {"eV": 0.07, "percent_on_the_guest": 1}, "lowest_empty_orbital": {"eV": 0.64, "percent_on_the_guest": 3}}, "-1": {"nearest_atoms_Å": {"P": [2.58, 2.58, 2.59, 2.6]}, "guest_off_its_site_Å": 0.23, "largest_move_of_a_host_atom_Å": 0.45, "percent_of_the_trapped_carrier_on_the_guest": 3}, "-2": {"no_atom_moved_in_this_functional": true, "nearest_atoms_Å": {"P": [2.53, 2.53, 2.53, 2.54]}, "guest_off_its_site_Å": 0.02, "largest_move_of_a_host_atom_Å": 0.16, "the_cell's_moment_μB": 0, "highest_filled_orbital": {"eV": 0.67, "percent_on_the_guest": 3}, "lowest_empty_orbital": {"eV": 2.59, "percent_on_the_guest": 0}}}}, "HSE06": {"moments_and_shares": "Hirshfeld's and Voronoi's, in our DFT code", "nearest_atoms_of_the_replaced_atom_Å": {"P": [2.37, 2.37, 2.37, 2.37]}, "by_charge": {"+1": {"nearest_atoms_Å": {"P": [2.69, 2.7, 2.7, 2.71]}, "guest_off_its_site_Å": 0.15, "largest_move_of_a_host_atom_Å": 0.44, "the_cell's_moment_μB": 3, "moment_on_the_guest_μB": 0.14, "highest_filled_orbital": {"eV": -0.06, "percent_on_the_guest": 2}, "lowest_empty_orbital": {"eV": 0.85, "percent_on_the_guest": 9}}, "0": {"nearest_atoms_Å": {"P": [2.63, 2.64, 2.64, 2.65]}, "guest_off_its_site_Å": 0.29, "largest_move_of_a_host_atom_Å": 0.43, "the_cell's_moment_μB": 2, "moment_on_the_guest_μB": 0.09, "highest_filled_orbital": {"eV": 0.08, "percent_on_the_guest": 7}, "lowest_empty_orbital": {"eV": 1.03, "percent_on_the_guest": 7}}, "-1": {"nearest_atoms_Å": {"P": [2.57, 2.58, 2.58, 2.61]}, "guest_off_its_site_Å": 0.24, "largest_move_of_a_host_atom_Å": 0.47, "the_cell's_moment_μB": 1, "moment_on_the_guest_μB": 0.05, "highest_filled_orbital": {"eV": 0.53, "percent_on_the_guest": 6}, "lowest_empty_orbital": {"eV": 1.26, "percent_on_the_guest": 7}}, "-2": {"nearest_atoms_Å": {"P": [2.54, 2.54, 2.55, 2.55]}, "guest_off_its_site_Å": 0.02, "largest_move_of_a_host_atom_Å": 0.18, "the_cell's_moment_μB": 0, "highest_filled_orbital": {"eV": 0.61, "percent_on_the_guest": 6}, "lowest_empty_orbital": {"eV": 2.96, "percent_on_the_guest": 0}}}}, "DD-RSH-CAM": {"moments_and_shares": "Hirshfeld's and Voronoi's, in our DFT code", "nearest_atoms_of_the_replaced_atom_Å": {"P": [2.37, 2.37, 2.37, 2.37]}, "by_charge": {"+1": {"nearest_atoms_Å": {"P": [2.69, 2.7, 2.7, 2.7]}, "guest_off_its_site_Å": 0.15, "largest_move_of_a_host_atom_Å": 0.44, "the_cell's_moment_μB": 3, "moment_on_the_guest_μB": 0.15, "highest_filled_orbital": {"eV": -0.07, "percent_on_the_guest": 2}, "lowest_empty_orbital": {"eV": 1.09, "percent_on_the_guest": 10}}, "0": {"nearest_atoms_Å": {"P": [2.63, 2.64, 2.64, 2.64]}, "guest_off_its_site_Å": 0.29, "largest_move_of_a_host_atom_Å": 0.42, "the_cell's_moment_μB": 2, "moment_on_the_guest_μB": 0.09, "highest_filled_orbital": {"eV": 0.09, "percent_on_the_guest": 7}, "lowest_empty_orbital": {"eV": 1.29, "percent_on_the_guest": 7}}, "-1": {"nearest_atoms_Å": {"P": [2.57, 2.57, 2.57, 2.61]}, "guest_off_its_site_Å": 0.24, "largest_move_of_a_host_atom_Å": 0.46, "the_cell's_moment_μB": 1, "moment_on_the_guest_μB": 0.05, "highest_filled_orbital": {"eV": 0.54, "percent_on_the_guest": 7}, "lowest_empty_orbital": {"eV": 1.52, "percent_on_the_guest": 7}}, "-2": {"no_atom_moved_in_this_functional": true, "nearest_atoms_Å": {"P": [2.53, 2.53, 2.53, 2.54]}, "guest_off_its_site_Å": 0.02, "largest_move_of_a_host_atom_Å": 0.16, "the_cell's_moment_μB": 0, "highest_filled_orbital": {"eV": 0.6, "percent_on_the_guest": 6}, "lowest_empty_orbital": {"eV": 3.17, "percent_on_the_guest": 0}}}}}, "structure": {"host": {"relaxed_in": "r²SCAN", "relaxed_by": "our DFT code", "cell": {"a": 5.478}, "sites": [["Al", "4a", 0, 0, 0], ["P", "4c", 0.25, 0.25, 0.25]], "starting_structure": "a measured one from the Crystallography Open Database"}, "defect_in_r²SCAN": {"supercell_vectors_Å": [[-8.218, 0.0, 8.218], [0.0, 8.218, 8.218], [-8.218, 8.218, 0.0]], "the_16_nearest_atoms_from_the_guest_by_charge_Å": {"+1, not settled": [["P", -1.58, 1.48, -1.59], ["P", 1.63, 1.41, 1.61], ["P", -1.45, -1.66, 1.56], ["P", 1.57, -1.66, -1.46], ["Al", -2.74, 2.64, 0.08], ["Al", 0.1, 2.64, -2.75], ["Al", 0.02, 2.62, 2.81], ["Al", 2.83, 2.63, 0.01], ["Al", -2.74, -0.19, -2.75], ["Al", -2.69, -0.11, 2.81], ["Al", 2.82, -0.11, -2.71], ["Al", -2.69, -2.91, 0.02], ["Al", 0.03, -2.91, -2.71], ["Al", 2.83, -0.19, 2.81], ["Al", 0.09, -2.91, 2.8], ["Al", 2.82, -2.91, 0.07]], "0, not settled": [["P", -1.42, 1.7, -1.42], ["P", -1.64, -1.32, 1.57], ["P", 1.57, -1.33, -1.65], ["P", 1.39, 1.76, 1.39], ["Al", 2.77, -2.49, -0.01], ["Al", -0.01, -2.49, 2.77], ["Al", -2.84, -2.48, -0.07], ["Al", -0.07, -2.48, -2.84], ["Al", 2.7, 0.34, 2.7], ["Al", -2.75, 0.35, -2.75], ["Al", 2.73, 0.34, -2.81], ["Al", -2.81, 0.34, 2.73], ["Al", 2.67, 3.04, -0.05], ["Al", -0.05, 3.04, 2.68], ["Al", -2.73, 3.02, -0.04], ["Al", -0.05, 3.02, -2.73]], "-1": [["P", 1.34, 1.61, 1.51], ["P", -1.58, -1.3, 1.57], ["P", -1.52, 1.61, -1.34], ["P", 1.53, -1.44, -1.54], ["Al", 2.7, -2.61, 0.12], ["Al", -0.12, -2.61, -2.71], ["Al", 2.68, 0.24, -2.68], ["Al", -0.14, -2.55, 2.85], ["Al", -2.86, -2.55, 0.13], ["Al", 2.62, 0.23, 2.83], ["Al", -2.84, 0.23, -2.63], ["Al", 2.61, 2.93, 0.14], ["Al", -0.14, 2.92, -2.62], ["Al", -2.83, 0.18, 2.82], ["Al", -0.07, 2.89, 2.8], ["Al", -2.8, 2.89, 0.07]], "-2": [["P", -1.47, -1.45, 1.45], ["P", 1.46, -1.45, -1.48], ["P", 1.46, 1.48, 1.45], ["P", -1.46, 1.47, -1.47], ["Al", 2.72, 0.05, 2.72], ["Al", -0.05, -2.73, 2.72], ["Al", 2.73, -2.72, -0.06], ["Al", 0.03, 2.74, 2.72], ["Al", 2.72, 2.74, 0.03], ["Al", -2.73, 0.05, -2.73], ["Al", -2.73, 2.74, -0.05], ["Al", -2.74, -2.73, 0.03], ["Al", -2.74, -0.03, 2.73], ["Al", 0.04, -2.72, -2.75], ["Al", -0.04, 2.74, -2.74], ["Al", 2.73, -0.03, -2.75]]}}}, "notes": {"on all the methods": ["Charges from +3 to −2 were calculated, in a supercell of 54 atoms whose images lie 11.6 Å apart. There, at one mean-value k-point, away from Γ, VASP relaxed 80 defect structures with PBEsol, and then, with r²SCAN, the best at each charge that the defect held. A relaxation stops, often at its first step in the second functional, once it is predicted to gain under 4 meV more in the first or 8 meV in the second (16 after its first step), and that gain is counted. One that runs out of steps may have up to 50 meV left. The size correction (after Kumagai and Oba) uses a static permittivity of 9.5. Of the structures in PBEsol, 48 began from random distortions, at charges of +3, +2, +1, 0, −1 and −2. Where PBEsol left other forms near the best there, the lowest few were relaxed in r²SCAN too. Last, eight in PBEsol began from the best structure of a nearby charge. That stage, with its finds carried to nearby charges, lowered the first supercell's own state by 0.10 eV at +2. Since the first supercell's size can decide between close structures, one more of them, at a charge of +2, was relaxed in r²SCAN in a larger one too. No clearly lower state came of that. Afterwards the best structure was relaxed again in r²SCAN with another net moment: 2 μB at +2, 4 μB at +2 and 3 μB at +1. Such starting structures were picked by the spins that a hybrid or a second code had found in a first pass, by close d orbitals, or by the next charge's new spin. That gave a lower state, in the first supercell by 0.08 eV at +1 (from 1 to 3 μB). With 4 μB at +2 it came to no usable end. After all that, one more structure was supplied, since other runs of ours suggested a lower state or a further stable charge. At +1 there was one from an earlier pass of this study, which the present one had replaced or dropped. That one was relaxed in r²SCAN in the first supercell and, if it was sound there, in the larger one, which decides. At +1 it gave no clearly lower state that is counted in r²SCAN.", "The search was cut short on the side of more positive charges, so one that isn't counted may be stable near the valence band.", "Only the nearest neighbours are listed, so longer bonds may be left out.", "Every value leaves out spin–orbit coupling, which in r²SCAN narrows the host's gap by 0.02 eV (1%).", "The host was relaxed with its symmetry kept. On a coarser k-mesh that both codes took, VASP's gap with the supercell's PAW files differs from our DFT code's in HSE06 by +0.004 eV (+0.2%), and in DD-RSH-CAM by +0.014 eV (+0.6%).", "DD-RSH-CAM's share of exact exchange comes from the electronic permittivity in r²SCAN, and wasn't made self-consistent. Fitted to the screening in the random-phase approximation on r²SCAN's bands, its inverse range is 1.23 Å⁻¹.", "The search can still miss a lower structure. In 91 settled defects of a random sample, twelve further random starting structures at each charge that they held lowered the least energy at some Fermi level by over 0.1 eV in 11, in r²SCAN's first supercell. The median of those falls was 0.4 eV (17% of the gap), and the largest 1.9 eV. Counting unstable charges too, 27 of 424 states fell by over 0.1 eV. This record's values include no such further random structures.", "At a charge of +2, the search's last stage replaced its earlier state, for a gain of under 0.5 eV. That earlier state could still be the lower in a larger supercell or a hybrid.", "To scale any error here, 0.1 eV is 4.4% of this crystal's gap in HSE06. The tests and other runs of ours that the methods' notes cite mostly used earlier builds of the programs."], "on r²SCAN": ["Aligned by the mean electrostatic potential, HSE06's valence-band top lies 0.30 eV below r²SCAN's, and its conduction-band bottom 0.05 eV above r²SCAN's, whose gap is 1.93 eV with the supercell's settings. Unless it is said below, a deep level stays put while those edges move, so its depth changes by that edge's shift.", "With r²SCAN, VASP also relaxed the states that are stable or nearly so in a larger supercell, of 128 atoms whose images lie 15.5 Å apart, and corrected them likewise. That changed their energies by +0.39 eV at +2, +0.06 eV at +1, +0.12 eV at 0, +0.02 eV at −1, +0.08 eV at −1 with the hole trapped and −0.13 eV at −2. The results include those changes, while the structures are the first cell's. Any other charge takes the change of the nearest one that was repeated without a trapped carrier. Counting from the valence-band top, the first cell alone gave (+2/−1) unsettled at 0.36 eV; (−1/−2) at 1.68 eV. Not all of that is settled. A still larger cell might move (+1/0) and (−1/−2) by up to as much again, either way.", "The level (0/−1) isn't settled, since if the localised hole comes out too deep, it comes out too near the valence band. The crossing (0/−2) doesn't depend on that, and lies 1.17 eV above the valence-band top. At the level (−1/−2) the hole is localised on a single P (one with 3 Al and 1 Na neighbours). Its energy is taken from the orbital that it empties, in the distorted cell with that orbital filled, since r²SCAN would spread it out, and moves with the valence-band top from r²SCAN to HSE06.", "At a charge of −2, it has 4 P at 2.53 Å, where Al had 4 P at 2.37 Å. At a charge of 0, with two unpaired electrons and 61% of the atoms' spin on three P, it has 4 P at 2.63 Å, where Al had 4 P at 2.37 Å, and lies 0.3 Å off the site. At a charge of +1, with three unpaired electrons and 69% of the atoms' spin on four P, it has 4 P at 2.68 to 2.71 Å, where Al had 4 P at 2.37 Å. At a charge of −1 the defect has the localised hole. 50% of its orbital is on one P, with 23% in all on two more P, up to 4.4 Å away. The first P's 3 bonds to Al, of 2.29 Å, lengthen by 0.05 Å, and its bond to Na, of 2.53 Å, lengthens by 0.07 Å. The P moves 0.22 Å relative to those neighbours.", "At a charge of +2 it or the atoms near it can rearrange, but the best such structure that was found misses being stable by 0.55 eV where it comes nearest: it has 4 P at 2.77 to 3.16 Å, where Al had 4 P at 2.37 Å, and lies 0.8 Å off the site, and 2 P atoms have moved 1.0 to 1.2 Å away from the defect's site, and two P have formed a bond of 2.29 Å.", "At a charge of −1 the defect can capture an electron from the conduction-band bottom, which frees 0.82 eV. The atoms then move, by 2.3 amu^½ Å in mass-weighted distance, and give 0.28 eV to phonons, so the emission peaks at 0.54 eV. That relaxation includes its change of −0.07 eV from the first supercell to the larger one in r²SCAN, since that cell changed the two charges' energies unequally. Of the first supercell's 0.35 eV, 0.12 eV is the correction for the cell's size, mostly for the ions' polarisation beyond it. The motion and its forces are only those within the cell. By the forces that set off that motion, the phonons' mean energy is 40 meV, and so the Huang–Rhys factor is 7.0. That makes the band 0.25 eV wide at half its height in the cold, and 0.31 eV at 300 K. The two states' parabolas cross 0.26 eV up, which is the classical barrier to capture without light. Any error in HSE06's gap passes into these energies. Stiff modes rule the phonons' mean energy, so the Huang–Rhys factor is a lower bound. In our tests of an earlier version of this method in GaN, emission peaks were 0.15 to 0.9 eV too low, or 4 to 26% of its gap.", "The spin isn't settled, since in the first supercell, with one unpaired electron the charge of +1 lies only about 0.08 eV higher than with three.", "These numbers aren't settled, and are only for information. With the Fermi level at the valence-band top, the formation energy came out at 3.65 eV at a charge of +3, 2.76 eV at +1 and 3.19 eV at 0. Counted from the valence-band top, the runs put the level (+1/0) at 0.43 eV and the level (0/−1) at 0.88 eV.", "The energy at a charge of +1 and 0 and the levels beside it aren't settled, since they turn on whether one of its orbitals shifts with a band edge from r²SCAN to HSE06.", "The chemical potentials rest on energies at 0 K in r²SCAN, by our DFT code, of the elements, the host and any competing phases, each relaxed within its symmetry and searched for lower magnetic states in small cells. Those phases were picked from lists of known and predicted crystals by earlier calculations and learned potentials' estimates, so one may have been missed. Unmeasured cells that seem to be only the host with a little of the guest weren't counted.", "The formation energy depends only on the difference between the two chemical potentials, and other pairs may give the same."], "on HSE06": ["Our DFT code then relaxed the perfect cell and ten of the defect's structures in HSE06, on the same lattice. The perfect cell's atoms hardly moved. The valence-band top is the perfect cell's highest level, moved by HSE06's step from its k-point to the true top, and the gap of 2.3 eV is HSE06's by our DFT code.", "At each structure's end our DFT code searched for a lower electronic state, with the net spin free. The atoms were held in that search, so it can miss a state that is lower only once they have moved. For the states that count it found none more than 0.03 eV lower.", "At a charge of +1 the defect was also relaxed from this hybrid's state at a charge of 0, with a further hole put on another P nearby, which gave no clearly lower state with that hole trapped. Last, this hybrid relaxed the defect straight from each supplied structure. At +1 that gave no clearly lower state that is counted.", "With r²SCAN, VASP also relaxed the states that are stable or nearly so in a larger supercell, of 128 atoms whose images lie 15.5 Å apart, and corrected them likewise. That changed their energies by +0.39 eV at +2, +0.06 eV at +1, +0.12 eV at 0, +0.08 eV at −1 and −0.13 eV at −2. HSE06 wasn't run in that cell, and its energies at those charges are given the same changes. A still larger cell might move a level by up to as much again, either way. Any other charge takes the change of the nearest one that was repeated without a trapped carrier. Where its own hole is spread and not trapped, that state takes the change of the one without it.", "As the Fermi level rises through the gap, the defect's charge goes from +1 to 0, then −1, then −2. (+1/0) lies 0.35 eV above the valence-band top and 1.93 eV below the conduction-band bottom. (0/−1) lies 0.92 eV above the valence-band top and 1.37 eV below the conduction-band bottom. (−1/−2) lies 1.17 eV above the valence-band top and 1.12 eV below the conduction-band bottom.", "Counting from the valence-band top, the study from r²SCAN's energies, in the same gap, has (+1/0) at 0.43 eV; (0/−1) unsettled at 0.88 eV; (−1/−2) at 1.46 eV. That study's energy at a charge of −1 isn't plain r²SCAN's, whose self-interaction tends to spread a carrier. The trapped hole's energy is taken from its orbital, as calculated in the same structure without that carrier. Not all of that study's levels are settled.", "At a charge of −2, it has 4 P at 2.55 Å, where Al had 4 P at 2.37 Å. At a charge of −1, with one unpaired electron and 48% of the atoms' spin on one P, it has 4 P at 2.57 to 2.61 Å, where Al had 4 P at 2.37 Å. At a charge of 0, with two unpaired electrons and 59% of the atoms' spin on three P, it has 4 P at 2.64 Å, where Al had 4 P at 2.37 Å, and lies 0.3 Å off the site. At a charge of +1, with three unpaired electrons and 63% of the atoms' spin on four P, it has 4 P at 2.70 Å, where Al had 4 P at 2.37 Å.", "At a charge of +2 it can rearrange, but the best such structure that was found misses being stable by 0.19 eV where it comes nearest: it has 4 P at 2.73 to 3.17 Å, where Al had 4 P at 2.37 Å, and lies 0.8 Å off the site, and 2 P atoms have moved 1.0 to 1.2 Å away from the defect's site, and two P have formed a bond of 2.29 Å.", "The defect's own relaxation in HSE06 gained 0.01 eV at +3, 0.01 eV at +2, 0.01 eV at +1, 0.01 eV at 0, 0.01 eV at −1 and 0.00 eV at −2. With self-interaction taken out, the study in r²SCAN traps a hole 1.46 eV from the valence-band top, at a charge of −1. Methods can differ by half an eV or more on such a carrier, even on one structure.", "At a charge of −1 the defect can capture an electron from the conduction-band bottom, which frees 1.12 eV. The atoms then move, by 2.4 amu^½ Å in mass-weighted distance, and give 0.30 eV to phonons, so the emission peaks at 0.82 eV. Of that relaxation, 0.04 eV is the correction for the cell's size, mostly for the ions' polarisation beyond it. The motion and its forces are only those within the cell. By the forces that set off that motion, the phonons' mean energy is 40 meV, and so the Huang–Rhys factor is 7.5. That makes the band 0.25 eV wide at half its height in the cold, and 0.32 eV at 300 K. The two states' parabolas cross 0.57 eV up, which is the classical barrier to capture without light. Any error in HSE06's gap passes into these energies. Stiff modes rule the phonons' mean energy, so the Huang–Rhys factor is a lower bound. This hybrid's light, as it's calculated here, wasn't checked against measurement.", "The search can miss holes that are trapped on separate anions, and the hybrid was given a further start for them only where its notes say so, on one choice of atoms. So a state with several holes may lie lower than any here, by some tenths of an eV or more, which would move or add levels on the valence band's side.", "A further hole began with its spin parallel to the others. "], "on DD-RSH-CAM": ["Our DFT code then relaxed the perfect cell and ten of the defect's structures in DD-RSH-CAM, on the same lattice. The perfect cell's atoms hardly moved. The valence-band top is the perfect cell's highest level, moved by DD-RSH-CAM's step from its k-point to the true top, and the gap of 2.5 eV is DD-RSH-CAM's by our DFT code. DD-RSH-CAM's share of exact exchange falls from 100% at short range to 14% at long range, which is the inverse of the crystal's electronic permittivity, and is half way between at 0.4 Å.", "At each structure's end our DFT code searched for a lower electronic state, with the net spin free. The atoms were held in that search, so it can miss a state that is lower only once they have moved. For the states that count it found none more than 0.03 eV lower.", "At a charge of +1 the defect was also relaxed from this hybrid's state at a charge of 0, with a further hole put on another P nearby, which gave no clearly lower state with that hole trapped. Last, this hybrid relaxed the defect straight from each supplied structure. At +1 that gave no clearly lower state that is counted.", "With r²SCAN, VASP also relaxed the states that are stable or nearly so in a larger supercell, of 128 atoms whose images lie 15.5 Å apart, and corrected them likewise. That changed their energies by +0.39 eV at +2, +0.06 eV at +1, +0.12 eV at 0, +0.08 eV at −1 and −0.13 eV at −2. DD-RSH-CAM wasn't run in that cell, and its energies at those charges are given the same changes. A still larger cell might move a level by up to as much again, either way. Any other charge takes the change of the nearest one that was repeated without a trapped carrier. Where its own hole is spread and not trapped, that state takes the change of the one without it.", "As the Fermi level rises through the gap, the defect's charge goes from +1 to 0, then −1, then −2. (+1/0) lies 0.48 eV above the valence-band top and 2.01 eV below the conduction-band bottom. (0/−1) lies 1.06 eV above the valence-band top and 1.43 eV below the conduction-band bottom. (−1/−2) lies 1.31 eV above the valence-band top and 1.18 eV below the conduction-band bottom.", "Counting from the valence-band top, the study from r²SCAN's energies, in HSE06's gap of 2.3 eV, has (+1/0) at 0.43 eV; (0/−1) unsettled at 0.88 eV; (−1/−2) at 1.46 eV. That puts (+1/0) 1.85 eV and (−1/−2) 0.82 eV below HSE06's conduction-band bottom. That study's energy at a charge of −1 isn't plain r²SCAN's, whose self-interaction tends to spread a carrier. The trapped hole's energy is taken from its orbital, as calculated in the same structure without that carrier. Not all of that study's levels are settled.", "At a charge of −2, it has 4 P at 2.53 Å, where Al had 4 P at 2.37 Å. At a charge of −1, with one unpaired electron and 48% of the atoms' spin on one P, it has 4 P at 2.57 to 2.61 Å, where Al had 4 P at 2.37 Å. At a charge of 0, with two unpaired electrons and 59% of the atoms' spin on three P, it has 4 P at 2.64 Å, where Al had 4 P at 2.37 Å, and lies 0.3 Å off the site. At a charge of +1, with three unpaired electrons and 64% of the atoms' spin on four P, it has 4 P at 2.70 Å, where Al had 4 P at 2.37 Å.", "At a charge of +2 it can rearrange, but the best such structure that was found misses being stable by 0.11 eV where it comes nearest: it has 4 P at 2.73 to 3.17 Å, where Al had 4 P at 2.37 Å, and lies 0.8 Å off the site, and 2 P atoms have moved 1.0 to 1.2 Å away from the defect's site, and two P have formed a bond of 2.29 Å.", "The defect's own relaxation in DD-RSH-CAM gained 0.01 eV at +3, 0.02 eV at +2, 0.01 eV at +1, 0.01 eV at 0, 0.01 eV at −1 and 0.00 eV at −2. With self-interaction taken out, the study in r²SCAN traps a hole 1.46 eV from the valence-band top, at a charge of −1. Methods can differ by half an eV or more on such a carrier, even on one structure.", "At a charge of −1 the defect can capture an electron from the conduction-band bottom, which frees 1.18 eV. The atoms then move, by 2.5 amu^½ Å in mass-weighted distance, and give 0.30 eV to phonons, so the emission peaks at 0.88 eV. Of that relaxation, 0.04 eV is the correction for the cell's size, mostly for the ions' polarisation beyond it. The motion and its forces are only those within the cell. By the forces that set off that motion, the phonons' mean energy is 40 meV, and so the Huang–Rhys factor is 7.5. That makes the band 0.26 eV wide at half its height in the cold, and 0.32 eV at 300 K. The two states' parabolas cross 0.66 eV up, which is the classical barrier to capture without light. Any error in DD-RSH-CAM's gap passes into these energies. Stiff modes rule the phonons' mean energy, so the Huang–Rhys factor is a lower bound. This hybrid's light, as it's calculated here, wasn't checked against measurement.", "The search can miss holes that are trapped on separate anions, and the hybrid was given a further start for them only where its notes say so, on one choice of atoms. So a state with several holes may lie lower than any here, by some tenths of an eV or more, which would move or add levels on the valence band's side.", "A further hole began with its spin parallel to the others. "]}, "run_times": ["HSE06 single point, with a search for lower states, in our DFT code, 2 runs (54 atoms): 33 to 75 s each on 8 vCPUs (AMD EPYC).", "HSE06 relaxation, with a search for lower states, in our DFT code, 11 runs (54 atoms): 36 to 764 s each on 8 vCPUs (AMD EPYC, Intel Xeon).", "HSE06 band edges of the host in our DFT code (2 atoms): 4 s on 16 vCPUs (AMD EPYC).", "DD-RSH-CAM single point, with a search for lower states, in our DFT code, 2 runs (54 atoms): 47 to 95 s each on 8 vCPUs (AMD EPYC, Intel Xeon).", "DD-RSH-CAM relaxation, with a search for lower states, in our DFT code, 11 runs (54 atoms): 46 to 1,585 s each on 8 vCPUs (AMD EPYC, Intel Xeon).", "DD-RSH-CAM band edges of the host in our DFT code (2 atoms): 5 s on 16 vCPUs (AMD EPYC).", "HSE06 single point of a reference in our DFT code, 2 runs (1 atoms): 11 to 14 s each on 8 vCPUs (AMD EPYC).", "r²SCAN single point, with a search for lower states, in our DFT code, 5 runs (54 atoms): 20 to 60 s each on 8 vCPUs (AMD EPYC).", "r²SCAN single point of a reference in our DFT code, 2 runs (1 atoms): 3 to 6 s each on 8 vCPUs (AMD EPYC)."]}